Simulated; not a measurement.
{"film": "amorphous In–Ga–Zn oxide (In:Ga:Zn = 2:1:1)", "defect": "one added H", "series": "Added H atoms in amorphous In–Ga–Zn oxide (In:Ga:Zn = 2:1:1), from site to site", "method": "Plane-wave PAW DFT in our DFT code, at the one k-point (¼, ¼, ¼) and at the film's own fixed lattice. r²SCAN found the structures, with the middle of a smooth cutoff at 330 eV in the searches and then at 540 eV. HSE06, DD-PBE0 and HISS are single points at those structures, at 510 eV. DD-PBE0 has 1/ε∞ = 0.267 of exact exchange, by the film's calculated ε∞, and HISS is a double range-separated hybrid. An even number of electrons was relaxed without spin, and then tested for a lower magnetic state in r²SCAN, but in the hybrids only at saddles with a narrow gap. \"HSE06, relaxed\" is no single point, but has each structure converged again in HSE06. At each charge DFT relaxed starting structures about the site, and for a full shell that stayed there a learned potential proposed more. The lowest form at the site was taken, which needn't be the lowest in the cell. Where hops were searched, it then settled, step by step, into any lower minimum that it reaches with its electrons kept, either over less than 0.2 eV or, if that minimum is no hop away, by a way no higher than its lowest hop. Values are for the settled form unless they say otherwise. H was searched throughout one sphere, of radius 3.5 Å about an O, so its forms lie at different places. At +1 it's a hydroxyl. At −1 it was searched as H⁻ on metal, and separately as a hydroxyl beside two electrons that metals trap within 4.2 Å of the H, and a level takes the lower of those in each method unless it says otherwise. That second search mostly began by drawing two metals together as the O between them made way. It had no learned potential, hops or settling, so how fast its form arises is unknown, and charge 0 wasn't started from it. A hop moves an O or H by over 1.5 Å to another site, or changes what an H is bonded to. It keeps any trapped electrons at every minimum and saddle on its way, and in r²SCAN has a barrier back of at least 0.15 eV. Its barrier is r²SCAN's highest saddle over the start, with no zero-point energy or correction for images. Where it has several, those within 0.1 eV of that one were tested too, and some lower ones, as where its prefactor is large. Its rate adds the waiting time over any of them that lengthens the wait by a quarter or more in some method. An untested one may still be the slowest. A rate is along that one way, and counts no time in any minimum but the start. A hop's end may fall further. A single hop may be undone, so these aren't the activation energies of diffusion. Climbing-image nudged elastic bands (NEBs) ran towards the likeliest neighbouring minima. A saddle was sought at each hump, and any that converged was relaxed down both sides, until saddles, or NEBs with no hump, joined the two ends, or a few rounds had run. The lowest hops found are given, with each sort of end in turn. Rates are from harmonic transition-state theory with quantum modes and no thermal expansion, times Skodje and Truhlar's tunnelling factor for a parabolic barrier. A prefactor is one saddle's rate divided by exp(−barrier/kT), so it includes the zero-point energy, which the barrier leaves out. Every method's rate has r²SCAN's prefactor, in which any other mode within 15 cm⁻¹ of zero counts as 15. The modes are the whole cell's, at the lower cutoff. Structures and charges are r²SCAN's. In, Ga and Zn count as bonded to O within 2.65, 2.35 and 2.5 Å, and to H within 2.45, 2.2 and 2.25. A bond to O is broken or made if it passes that by 0.15 Å on both sides. Coordinates are in Å from the O, the vacant site, the H or the middle of two H.", "film's_making": "The film is modelled by 8 cubic, periodic and stoichiometric cells of 171 atoms, with no surface and no hydrogen of their own. A learned potential cooled each from a melt, at 10 K/ps from 1,900 to 700 K, at no pressure. r²SCAN relaxed the cells to zero pressure, though a cube keeps a shear stress of about 1 GPa, and aged them: it put a vacancy (neutral, and +2) or a proton at each O, or a hydride beside each metal atom, relaxed, undid that and relaxed again, and kept any form that was over 0.04 eV lower with no O–O or metal–metal bond. A wider search can still find lower ones. A sputtered or ALD film isn't made so, and its structure may differ.", "known_errors": "At 34 sites r²SCAN's search was repeated with twice the effort and another seed. Of their 50 lowest barriers, 37 stayed within 0.05 eV. The rest moved by a median of 24%, and three several-fold, mostly as the defect began in another form. At the full cutoff and with opposite finite differences, 12 hops' r²SCAN prefactors moved by 0.08 of a decade (root mean square; 20%), but the harmonic approximation itself wasn't tested. Converged again in cells eight times as large, in r²SCAN at the lower cutoff, 61 barriers moved by 0.10 eV (root mean square; 12% of their mean), and most where the defect rearranges the film widely. Nine more had saddles whose filled level lay over r²SCAN's conduction edge or within 0.3 eV of it, and at least four of those ionised. Even with their electrons kept at the defect, the nine fell by 25% on average (17% in HSE06 at those structures), and two by over 75%. At the same structures, 31 r²SCAN barriers differed in VASP by 0.05 eV (root mean square; 6%). Against the RPA at the same structures, 36 barriers of defects with H were on average 12% lower in r²SCAN, and 7 to 8% in HSE06 and DD-PBE0, while HISS's scattered by 12%. For 24 of bare vacancies, the root mean square difference was 5% in HSE06 and DD-PBE0, 10% in r²SCAN and 14% in HISS. ", "lab_check": "We found no measurement of single hops in a film, or of H⁻'s, so only H⁺'s long-range diffusion was tested. For H⁺ in crystalline In₂O₃, HSE06's diffusivity at 450 °C was 6 times the measured one, within our bar of 30 times, but its activation energy was 44% (0.21 eV) too high, which misses our bar of 25%. In amorphous InGaZnO₄, HSE06's diffusivity (a geometric mean of eight cells) was off from four measured ones by a factor of 12 (from the logarithms' root mean square), within the bar of 30, being about 12 times too low at 100 °C and 19 times too high at 400. Its activation energy was 54% (0.44 eV) over the slope through those four, which misses the bar of 25%, and the other methods' were 46 to 68% over. The search was widened after the first comparison, in which HSE06 had a factor of 14 and 61%. The four are from one study, by way of a later paper's figure, of films rich in H whose ratio we took to be 1:1:1, and don't lie on one line: deuterium's slope up to 200 °C is 0.89 eV, and H's from 300 °C is 1.29. In crystalline ZnO, where we set no bar as measured slopes disagree, HSE06's diffusivity at 300 °C was about 85 times two measured ones, which traps may lower. Models of films' anneals and transistors' drift that were built on like calculations have missed their tests against measurements.", "cell": {"atoms": "In36 Ga18 Zn18 O99", "side_Å": 12.94, "film's_density_g/cm³": 6.1}, "site": "cell 8, site 152, an O that was chosen at random, apart from its cell's others", "charges": [{"charge": "+1", "start": {"hydrogen_is": "a hydroxyl", "hydrogen": [{"nearest_O_Å": 0.982, "next_O_Å": 1.8, "between_those_O_Å": 2.75, "nearest_O's_metals": "In at 2.08 Å (6 O), In at 2.29 Å (6 O), In at 2.51 Å (7 O)", "Bader_charge_e": 0.6}]}, "search": "34 relaxations at neighbouring places, 41 NEBs and 40 saddles", "hops": [{"hop": "the proton moves to another O", "saddles_on_the_way": 1, "H_moves_Å": [2.95], "film's_change": {"furthest_move": "Zn by 1.24 Å", "move_over_0.5_Å": "1 Zn", "bonds_broken": "1 Zn–O", "bonds_made": "1 Zn–O"}, "saddle": {"its_unstable_mode_moves_most": "Zn", "hydrogen": [{"nearest_O_Å": 0.986, "next_O_Å": 1.8, "between_those_O_Å": 2.52, "nearest_O's_metals": "In at 2.16 Å (6 O), In at 2.26 Å (7 O), Zn at 2.44 Å (5 O), In at 2.62 Å (6 O)", "Bader_charge_e": 0.61}], "atoms_within_3.5_Å_of_the_moving_H_xyz": "H 0.00 0.00 0.00; O 0.43 -0.82 0.33; O 0.21 1.67 0.65; Zn -1.87 -1.31 -0.33; In 1.98 1.14 -0.47; In 0.84 0.29 2.25; O 0.74 1.10 -2.08; O -2.63 0.44 0.08; O -1.25 -1.36 -2.19; In 2.17 -2.08 0.07; O -1.22 -0.36 2.86; Zn 0.26 -0.23 -3.23; O -1.41 -2.94 0.77; O 3.29 -0.48 -0.81; O 2.76 1.36 1.61", "imaginary_wavenumber_cm⁻¹": 74}, "end": {"hydrogen_is": "a hydroxyl", "hydrogen": [{"nearest_O_Å": 0.99, "next_O_Å": 1.75, "between_those_O_Å": 2.71, "nearest_O's_metals": "In at 2.09 Å (6 O), In at 2.18 Å (6 O), In at 2.48 Å (6 O)", "Bader_charge_e": 0.62}]}, "end_over_the_start_eV": {"r²SCAN": 1.35, "HSE06": 1.28, "DD-PBE0": 1.28, "HISS": 1.21, "HSE06, relaxed": 1.28}, "barrier_eV": {"r²SCAN": 1.56, "HSE06": 1.56, "DD-PBE0": 1.56, "HISS": 1.58, "HSE06, relaxed": 1.56}, "barrier's_range_across_methods": {"eV": 0.03, "percent_of_their_mean": 2}, "zero-point_change_eV": -0.03, "rates": {"100 °C": {"prefactor_THz": 9.9, "log10_of_the_rate_per_second": {"r²SCAN": -8.0, "HSE06": -8.0, "DD-PBE0": -8.1, "HISS": -8.4, "HSE06, relaxed": -8.0}, "range_in_decades": 0.4, "H's_rate_over_D's": 1.1}, "250 °C": {"prefactor_THz": 8.9, "log10_of_the_rate_per_second": {"r²SCAN": -2.0, "HSE06": -2.1, "DD-PBE0": -2.1, "HISS": -2.3, "HSE06, relaxed": -2.1}, "range_in_decades": 0.3, "H's_rate_over_D's": 1.1}, "400 °C": {"prefactor_THz": 8.4, "log10_of_the_rate_per_second": {"r²SCAN": 1.3, "HSE06": 1.3, "DD-PBE0": 1.2, "HISS": 1.1, "HSE06, relaxed": 1.3}, "range_in_decades": 0.2, "H's_rate_over_D's": 1.1}}}, {"hop": "the proton moves to another O", "saddles_on_the_way": 3, "at_the_highest": "H turns on its O", "H_moves_Å": [3.89], "film's_change": {"furthest_move": "Zn by 1.17 Å", "move_over_0.5_Å": "1 Zn and 1 Ga", "bonds_broken": "1 Ga–O and 1 Zn–O", "bonds_made": "1 Ga–O and 2 Zn–O"}, "saddle": {"its_unstable_mode_moves_most": "H", "hydrogen": [{"nearest_O_Å": 0.96, "next_O_Å": 2.29, "between_those_O_Å": 2.84, "nearest_O's_metals": "Ga at 1.85 Å (4 O), Zn at 2.03 Å (5 O)", "Bader_charge_e": 0.57}], "atoms_within_3.5_Å_of_the_moving_H_xyz": "H 0.00 0.00 0.00; O -0.44 0.46 0.72; O 1.92 -1.11 0.57; Ga -1.87 -0.50 1.38; Ga 2.51 0.51 -0.02; O -1.10 0.97 -2.13; Zn 0.16 2.31 1.29; O 2.19 0.54 -1.80; O -2.61 -1.31 -0.16; In 0.47 -0.25 -2.88; O 0.33 -2.18 -1.93; O 2.04 2.10 0.67; Zn 0.44 -2.09 2.28; Zn 1.68 -2.63 -0.50; Zn -2.62 -0.30 -2.03; O -1.33 -1.54 2.76; O 0.15 -3.38 0.67; O -1.61 3.05 0.19; Ga -1.38 2.75 -1.64", "imaginary_wavenumber_cm⁻¹": 458}, "end": {"hydrogen_is": "a hydroxyl", "hydrogen": [{"nearest_O_Å": 1.022, "next_O_Å": 1.53, "between_those_O_Å": 2.54, "nearest_O's_metals": "Ga at 1.92 Å (4 O), Ga at 1.98 Å (4 O), Zn at 2.33 Å (5 O)", "Bader_charge_e": 0.62}]}, "end_over_the_start_eV": {"r²SCAN": 0.81, "HSE06": 0.84, "DD-PBE0": 0.85, "HISS": 0.93, "HSE06, relaxed": 0.84}, "barrier_eV": {"r²SCAN": 1.56, "HSE06": 1.59, "DD-PBE0": 1.6, "HISS": 1.71, "HSE06, relaxed": 1.59}, "barrier's_range_across_methods": {"eV": 0.15, "percent_of_their_mean": 9}, "zero-point_change_eV": -0.04, "rates": {"100 °C": {"prefactor_THz": 6.9, "log10_of_the_rate_per_second": {"r²SCAN": -8.2, "HSE06": -8.7, "DD-PBE0": -8.8, "HISS": -10.2, "HSE06, relaxed": -8.6}, "range_in_decades": 2.0, "H's_rate_over_D's": 1.4}, "250 °C": {"prefactor_THz": 6.1, "log10_of_the_rate_per_second": {"r²SCAN": -2.2, "HSE06": -2.5, "DD-PBE0": -2.7, "HISS": -3.7, "HSE06, relaxed": -2.5}, "range_in_decades": 1.5, "H's_rate_over_D's": 1.3}, "400 °C": {"prefactor_THz": 6.0, "log10_of_the_rate_per_second": {"r²SCAN": 1.1, "HSE06": 0.9, "DD-PBE0": 0.8, "HISS": 0.0, "HSE06, relaxed": 0.9}, "range_in_decades": 1.1, "H's_rate_over_D's": 1.3}}}, {"hop": "the proton moves to another O", "saddles_on_the_way": 2, "at_the_highest": "a rearrangement on the way", "H_moves_Å": [1.43], "film's_change": {"furthest_move": "O by 0.70 Å", "move_over_0.5_Å": "1 O", "bonds_broken": "1 In–O", "bonds_made": "1 Zn–O"}, "saddle": {"its_unstable_mode_moves_most": "Ga", "hydrogen": [{"nearest_O_Å": 0.996, "next_O_Å": 1.86, "between_those_O_Å": 2.6, "nearest_O's_metals": "Ga at 1.90 Å (4 O), Zn at 1.94 Å (4 O), In at 2.17 Å (6 O)", "Bader_charge_e": 0.62}], "moving_O's_metals": "Ga at 1.88 Å (4 O), Zn at 2.18 Å (5 O), In at 2.27 Å (6 O), Ga at 2.28 Å (4 O)", "atoms_within_3.5_Å_of_the_moving_O_xyz": "O 0.00 0.00 0.00; Ga 1.12 -0.87 1.23; Zn -0.02 2.17 -0.22; In -2.24 -0.05 0.32; Ga 0.65 0.04 -2.18; O 2.28 -0.52 -1.57; O -0.09 1.72 -2.33; O -2.34 0.18 -1.74; O 1.95 2.22 -0.11; O -2.10 -2.25 -0.21; O -1.76 -0.16 2.53; O -0.05 2.41 1.99; O 0.91 -2.64 1.60; O 2.96 -0.76 1.08; O 1.25 -0.30 3.08; O 0.15 -1.55 -3.01; Zn -0.27 0.94 3.27", "imaginary_wavenumber_cm⁻¹": 94}, "end": {"hydrogen_is": "a hydroxyl", "hydrogen": [{"nearest_O_Å": 0.996, "next_O_Å": 1.84, "between_those_O_Å": 2.59, "nearest_O's_metals": "Ga at 1.91 Å (4 O), Zn at 1.96 Å (5 O), In at 2.17 Å (6 O)", "Bader_charge_e": 0.62}]}, "end_over_the_start_eV": {"r²SCAN": 1.12, "HSE06": 1.23, "DD-PBE0": 1.25, "HISS": 1.45, "HSE06, relaxed": 1.23}, "barrier_eV": {"r²SCAN": 1.59, "HSE06": 1.71, "DD-PBE0": 1.73, "HISS": 1.93, "HSE06, relaxed": 1.7}, "barrier's_range_across_methods": {"eV": 0.34, "percent_of_their_mean": 20}, "zero-point_change_eV": -0.06, "rates": {"100 °C": {"prefactor_THz": 49.0, "log10_of_the_rate_per_second": {"r²SCAN": -7.7, "HSE06": -9.4, "DD-PBE0": -9.7, "HISS": -12.3, "HSE06, relaxed": -9.3}, "range_in_decades": 4.6, "H's_rate_over_D's": 1.0}, "250 °C": {"prefactor_THz": 37.0, "log10_of_the_rate_per_second": {"r²SCAN": -1.7, "HSE06": -2.9, "DD-PBE0": -3.1, "HISS": -5.0, "HSE06, relaxed": -2.8}, "range_in_decades": 3.3, "H's_rate_over_D's": 1.0}, "400 °C": {"prefactor_THz": 32.0, "log10_of_the_rate_per_second": {"r²SCAN": 1.6, "HSE06": 0.7, "DD-PBE0": 0.6, "HISS": -0.9, "HSE06, relaxed": 0.8}, "range_in_decades": 2.5, "H's_rate_over_D's": 1.0}}}]}, {"charge": "−1", "start": {"hydrogen_is": "H on metal", "hydrogen": [{"nearest_O_Å": 2.446, "its_metals": "In at 1.83 Å (5 O), In at 1.91 Å (5 O)", "Bader_charge_e": -0.43}]}, "search": "43 relaxations at neighbouring places, 15 NEBs and 20 saddles", "ionising": "It can give electrons to the conduction band, as it becomes a hydroxyl. In r²SCAN the lowest such way found has its top 1.29 eV over the start. That is only an upper bound, and has no rate, since the band lies well over its true edge at this k-point.", "hops": [{"hop": "H moves among the metals", "saddles_on_the_way": 2, "at_the_highest": "a rearrangement on the way", "H_moves_Å": [1.7], "film's_change": {"furthest_move": "O by 1.11 Å", "move_over_0.5_Å": "5 O and 2 Zn", "bonds_broken": "3 Zn–O", "bonds_made": "2 In–O, 2 Ga–O and 4 Zn–O"}, "saddle": {"its_unstable_mode_moves_most": "O", "hydrogen": [{"nearest_O_Å": 2.5, "its_metals": "Zn at 1.85 Å (4 O), In at 1.96 Å (6 O)", "Bader_charge_e": -0.46}], "moving_O's_metals": "In at 2.12 Å (6 O), In at 2.13 Å (6 O), In at 2.55 Å (6 O)", "atoms_within_3.5_Å_of_the_moving_O_xyz": "O 0.00 0.00 0.00; In 1.40 -1.52 -0.48; In -1.80 1.12 0.23; Ga 0.61 0.28 2.33; In -1.52 -1.91 0.75; H -1.98 -1.24 -1.03; Ga 1.00 2.50 0.06; O 1.89 -1.13 1.70; O 1.73 1.63 1.46; O -0.95 1.46 2.29; O -0.66 -1.09 2.59; Zn 0.63 0.86 -2.68; O -0.74 2.74 -0.57; O 0.13 -2.03 -2.33; O 0.06 -3.21 0.12; O 3.22 -0.29 -0.46; O -3.05 -0.60 1.19; O 1.96 2.25 -1.51", "imaginary_wavenumber_cm⁻¹": 105}, "end": {"hydrogen_is": "H on metal", "hydrogen": [{"nearest_O_Å": 2.335, "its_metals": "Zn at 1.73 Å (3 O), In at 1.81 Å (4 O)", "Bader_charge_e": -0.4}]}, "end_over_the_start_eV": {"r²SCAN": 0.01, "HSE06": 0.01, "DD-PBE0": 0.01, "HISS": -0.01, "HSE06, relaxed": 0.02}, "barrier_eV": {"r²SCAN": 0.67, "HSE06": 0.65, "DD-PBE0": 0.64, "HISS": 0.64, "HSE06, relaxed": 0.65}, "barrier's_range_across_methods": {"eV": 0.03, "percent_of_their_mean": 5}, "zero-point_change_eV": 0.0, "other_saddles_that_slow_it": [{"over_r²SCAN's_highest_eV": {"r²SCAN": 0.0, "HSE06": -0.04, "DD-PBE0": -0.04, "HISS": -0.07}, "imaginary_wavenumber_cm⁻¹": 56, "zero-point_change_eV": 0.01, "prefactor_THz": {"100 °C": 1.1, "250 °C": 1.1, "400 °C": 1.1}}], "rates": {"100 °C": {"prefactor_THz": 0.54, "log10_of_the_rate_per_second": {"r²SCAN": 2.5, "HSE06": 2.9, "DD-PBE0": 3.0, "HISS": 3.1, "HSE06, relaxed": 2.9}, "range_in_decades": 0.6, "H's_rate_over_D's": 1.2}, "250 °C": {"prefactor_THz": 0.54, "log10_of_the_rate_per_second": {"r²SCAN": 5.1, "HSE06": 5.4, "DD-PBE0": 5.5, "HISS": 5.5, "HSE06, relaxed": 5.4}, "range_in_decades": 0.4, "H's_rate_over_D's": 1.1}, "400 °C": {"prefactor_THz": 0.53, "log10_of_the_rate_per_second": {"r²SCAN": 6.5, "HSE06": 6.8, "DD-PBE0": 6.8, "HISS": 6.9, "HSE06, relaxed": 6.8}, "range_in_decades": 0.4, "H's_rate_over_D's": 1.1}}, "notes": ["Its rates, and H's over D's (in r²SCAN), count the other saddle given too, while the barrier and the prefactor beside them are those of r²SCAN's highest alone. A height over it is from single points at both saddles, as the search left them, with spin tested only at a narrow gap. Relaxed HSE06 takes HSE06's."]}]}], "note_on_the_runs": "A run of rough relaxations has up to four, with the time of all and the steps of the longest.", "run_times": ["rough r²SCAN relaxations of a search, in our DFT code, 21 runs (172 atoms): 157 to 708 s each on 8 vCPUs (AMD EPYC).", "rough r²SCAN bands, with their saddles and descents, in our DFT code, 56 runs (172 atoms): 175 to 2,067 s each on 8 vCPUs (AMD EPYC, Intel Xeon).", "r²SCAN saddle search and single point, in our DFT code, 5 runs (172 atoms): 253 to 845 s each on 8 vCPUs (AMD EPYC, Intel Xeon).", "single points in HSE06, DD-PBE0, HISS, with the search for lower states, in our DFT code, 6 runs (172 atoms): 39 to 58 s each on one H200.", "HSE06 saddle search and single point, in our DFT code, 2 runs (172 atoms): 27 to 34 s each on one H200.", "r²SCAN relaxation and single point, in our DFT code, 4 runs (172 atoms): 182 to 283 s each on 8 vCPUs (AMD EPYC).", "HSE06 relaxation and single point, in our DFT code, 3 runs (172 atoms): 25 to 28 s each on one H200.", "the whole cell's rough r²SCAN force constants, by finite differences, in our DFT code, 4 runs (172 atoms): 202 to 212 s each on one H200.", "HSE06 saddle search and single point, in our DFT code, 2 runs (172 atoms): 31 to 32 s each on one H100.", "single points in HSE06, DD-PBE0, HISS, with the search for lower states, in our DFT code, 2 runs (172 atoms): 44 to 50 s each on one H100.", "HSE06 relaxation and single point, in our DFT code (172 atoms): 25 s on one H100.", "the whole cell's rough r²SCAN force constants, by finite differences, in our DFT code, 3 runs (172 atoms): 198 to 238 s each on one H100.", "single points in r²SCAN, HSE06, DD-PBE0, HISS, with the search for lower states, in our DFT code, 2 runs (172 atoms): 63 to 77 s each on one H100."]}